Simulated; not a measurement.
{"formula": "PdAl2", "space_group": "Fm-3m", "property": "Bader charges", "method": {"name": "r²SCAN, with Bader's analysis of the density", "program": "our DFT code", "known_error": "In our tests on over 100 crystals, our DFT code's and VASP's mean charges of an element differed by 0.01 e in the median, and by about 0.3 e at most, in perchlorates, where our DFT code's match a calculation with all the electrons."}, "notes": ["A Bader charge is not an oxidation state: in a salt it's usually smaller, and in an alloy it also counts how the atoms share the space.", "Our own script averages the atoms' charges, and gives any maximum of the density on a bond between two like atoms of a non-metal or metalloid to those atoms.", "Electrons between the atoms, as in an electride, count as an atom's unless the density has a maximum there."], "structure": {"cell": {"a": 5.902}, "sites": [["Pd", "4a", 0, 0, 0], ["Al", "8c", 0.25, 0.25, 0.25]], "relaxed_in": "r²SCAN", "starting_structure": "a calculated one from the Materials Project"}, "values": {"mean_charges_e": {"Pd": -3.37, "Al": 1.69}, "mean_basin_volumes_Å3": {"Pd": 33.8, "Al": 8.8}}, "ground_state": {"method": "r²SCAN", "program": "our DFT code", "energy_above_hull_meV_per_atom": 39, "magnetic_order": "none"}, "run_times": {"this_property": ["Our DFT code, r²SCAN single point with Bader charges (3 atoms, 16×16×16 k-mesh): 3 s on 4 vCPUs (AMD EPYC)."]}}